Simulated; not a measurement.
{"formula": "MgHfCo2", "space_group": "Fm-3m", "property": "optical response and colour of a metal", "method": {"name": "r²SCAN", "program": "dft", "known_error": "In our tests on 21 metals, its reflectance near 633 nm missed the measured one by 4 percentage points in the median, but by 19 to 28 in copper, TiN and AuAl₂, and in an earlier test by 38 in VN."}, "notes": ["The spectrum is that of independent particles, without local fields or spin–orbit coupling. The free electrons' damping isn't calculated, but taken as 0.1 eV. The transitions between bands are smeared by 0.1 eV, and their lifetimes, which would smooth peaks and dips, are left out.", "A reflectance is a flat surface's at normal incidence, and the colour is that of its mirror reflection in daylight. They and ε are means over polarisations. The film is free-standing and has that mean ε, and the sunlight is AM1.5G. The sphere is far smaller than the wavelength, and a value for a range is a mean over photon energy.", "These are the figures of the magnetic order that is given, and can change much with that order. The plasma energy and colour can be far off if the moments are false. Its magnetic order, with its orbitals, has less symmetry than the structure, and so adds to any difference between polarisations. Domains, or warmth, would average that part out.", "The lowest plasmon is taken as the first energy at which ε₁ rises through zero with an ε₂ under 2, or under 5 if that zero is sharp. The strongest peak of energy loss can lie far higher. Over 8 eV ε₁ often grazes zero, so the plasmon can be many eV wide, and another zero could have counted. Its energy hasn't been tested against measurement.", "The remaining notes are on the crystal's structure and ground state.", "r²SCAN puts the magnetic metals Cr, Fe and Co too low in energy beside many of their compounds, so one that has been made can seem unstable, most of all where that element is among its competing phases.", "r²SCAN can give a metal moments that are too large, or that the real one lacks, and can choose the wrong order."], "caution": "The crystal's structure or ground state is in some doubt; see the notes after the results.", "structure": {"cell": {"a": 6.162}, "sites": [["Mg", "4a", 0, 0, 0], ["Hf", "4b", 0.5, 0.5, 0.5], ["Co", "8c", 0.25, 0.25, 0.25]], "relaxed_in": "r²SCAN", "starting_structure": "a calculated one from the Alexandria database"}, "values": {"unscreened_plasma_energy_of_free_electrons_eV": 3.01, "polarisation_of_plasmon_and_onset": "in the direction in which the crystal conducts best", "lowest_plasmon_eV": 15.35, "interband_onset_eV": null, "reflectance_percent": {"450 nm": 50, "550 nm": 49, "633 nm": 51, "650 nm": 51}, "permittivity_at_633_nm": {"ε1": 3.2, "ε2": 20}, "interband_ε2": {"0.5 eV": 37, "0.75 eV": 36, "1 eV": 33, "1.25 eV": 32, "1.5 eV": 29, "2 eV": 20, "3 eV": 13, "5 eV": 9.0}, "colour_CIELAB": {"L*": 76, "a*": 1, "b*": 0, "C*": 1}, "sunlight_absorbed_by_an_opaque_piece_percent": 45, "daylight_through_a_10_nm_film_percent": 24, "width_of_hyperbolic_range_eV": null, "absorption_of_a_small_sphere_in_water_um2_per_um3": {"400 to 700 nm": 14, "700 to 1350 nm": 4.8}, "mean_interband_ε2_from_800_to_2500_nm": 34}, "ground_state": {"method": "r²SCAN", "program": "dft", "energy_above_hull_meV_per_atom": 78, "magnetic_order": "antiferromagnetic"}, "notes_on_the_results": {"notes": ["The free electrons' plasma energy is 3.01 eV (3.3 along a, 3.3 along b and 2.3 along c). The plasmon is given for light polarised in the direction in which the crystal conducts best. That polarisation's ε₁ first rises through zero at 0.43 eV, but with an ε₂ of 51 that is too damped to count as a plasmon. The lowest zero that is sharp, or has little loss, is the plasmon at 15.35 eV.", "Up to 8 eV, the mean ε₂ of the transitions between bands has a local peak of 41 at 0.6 eV. For light polarised in the direction in which the crystal conducts best, the ε₂ of the transitions between bands is already over 1 at 0.3 eV, the lowest energy that is looked at, so no onset is given. A clear window, in which it stays under 1 just above the plasmon, is looked for only where the plasmon lies under 5 eV.", "At 633 nm, depending on the polarisation, the reflectance runs from 48 to 56%, a contrast of 8 points.", "The absorption of a small sphere of it in water has no strong, clear peak between 0.5 and 5 eV, but rises to 60 μm² per μm³ by 5 eV. The sphere's plasmon needs ε₁ near −3.5 and a small ε₂.", "From 2.50 eV to 3.08 eV, ε₁ is negative for one polarisation and positive for another, and that is the widest of several such stretches. But to count as hyperbolic it has to be larger in size than ε₂ in both, and no such range is 0.05 eV wide. Within that stretch it comes nearest at 2.94 eV, where ε is −2.0 + 13i along c and 2.2 + 14i along b.", "The order of its spins splits polarisations that the structure makes alike, so its contrast between polarisations and any hyperbolic range may owe something to that order, and aren't given as values.", "The remaining notes are on the crystal's structure and ground state.", "In its magnetic order, a distortion strains the crystal by up to 1.7%, which is averaged out in the structure that is given."]}, "run_times": {"this_property": ["r²SCAN single point with independent-particle optics (8 atoms, 720 k-points, 180-point k-mesh for the optics, 139 bands, k·p interpolation between the k-points, spin-polarised): 2.2 min on 4 vCPUs (AMD EPYC)."]}}